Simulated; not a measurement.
{"formula": "IrBr3", "space_group": "C2/m", "property": "Seebeck coefficient against doping and temperature", "of": {"carriers": "holes"}, "method": {"name": "Boltzmann equation at a constant relaxation time, on HSE06's bands with spin–orbit coupling, as our own script fitted them to its levels and r²SCAN's", "program": "The DFT code and BoltzTraP2 26.3.1", "known_error": "In our only tests with gaps over 1 eV in r²SCAN, on three oxides and TiCoSb, whose gaps reach 2.2 eV, it fell short of all 14 measured coefficients, typically by a third."}, "notes": ["BoltzTraP2 interpolated the bands from 307 k-points that symmetry leaves distinct, and misses further points near the edges by about 1 meV.", "Each mass is that of one parabolic band with as many holes and the same conductivity or Seebeck coefficient.", "The values without an axis are for grains of all orientations side by side. In so low a symmetry the axes are the conductivity's principal ones, which are found anew at each doping and temperature.", "While one sign of carrier conducts, the coefficient depends on how the relaxation time changes with energy, and not on its length. The second set of values has scattering in proportion to the density of states, which in doped crystals missed measurements by more, nearly always falling short, and sometimes had the wrong sign.", "Doping only moves the Fermi level in the static crystal's bands, which is crude at 10²¹ per cm³. Phonon drag and polarons are left out, and whether the crystal can be so doped or so heated isn't calculated.", "The remaining notes are on the crystal's structure and ground state.", "In our tests on compounds of Rh, Ir, Pd, Pt or Au with oxygen or a halogen, the gap in r²SCAN+rVV10 was typically 30 to 50% narrower than HSE06's, which may itself be too wide."], "caution": "Some of these results are doubtful; see the notes after them.", "structure": {"cell": {"a": 6.35, "b": 11.003, "c": 6.318, "beta": 108.43}, "sites": [["Ir", "4g", 0, 0.1666, 0], ["Br", "4i", 0.2229, 0, 0.2334], ["Br", "8j", 0.2473, 0.3252, 0.2315]], "relaxed_in": "r²SCAN+rVV10", "starting_structure": "a calculated one from the Materials Project"}, "values": {"net_doping_per_cm3": [1e+18, 1e+19, 1e+20, 1e+21], "seebeck_coefficient_microvolt_per_K": {"300 K": [689, 492, 302, 138], "600 K": [771, 573, 375, 179], "900 K": [797, 598, 400, 200]}, "seebeck_coefficient_with_scattering_by_density_of_states_microvolt_per_K": {"300 K": [558, 361, 177, 71], "600 K": [700, 502, 308, 140], "900 K": [762, 563, 366, 179]}, "seebeck_coefficient_by_axis_microvolt_per_K": {"best conducting": {"300 K": [681, 484, 296, 138], "600 K": [772, 574, 376, 181], "900 K": [799, 601, 402, 203]}, "second": {"300 K": [700, 502, 312, 140], "600 K": [772, 574, 376, 177], "900 K": [794, 596, 397, 196]}, "third": {"300 K": [678, 480, 290, 125], "600 K": [762, 564, 366, 172], "900 K": [796, 598, 400, 202]}}, "conductivity_over_relaxation_time_1e18_per_ohm_m_s": {"300 K": [0.013, 0.13, 1.2, 11], "600 K": [0.0092, 0.092, 0.91, 8.2], "900 K": [0.0071, 0.071, 0.7, 6.4]}, "conductivity_over_relaxation_time_by_axis_1e18_per_ohm_m_s": {"best conducting": {"300 K": [0.019, 0.18, 1.8, 15], "600 K": [0.013, 0.13, 1.3, 12], "900 K": [0.01, 0.1, 1.0, 9.2]}, "second": {"300 K": [0.016, 0.16, 1.6, 15], "600 K": [0.012, 0.12, 1.2, 11], "900 K": [0.0094, 0.094, 0.93, 8.6]}, "third": {"300 K": [0.0035, 0.035, 0.33, 2.6], "600 K": [0.0023, 0.023, 0.22, 1.9], "900 K": [0.0017, 0.017, 0.17, 1.5]}}, "fermi_level_below_the_valence_band_top_eV": {"300 K": [-0.13, -0.07, -0.01, 0.07], "600 K": [-0.34, -0.22, -0.1, 0.03], "900 K": [-0.56, -0.39, -0.21, -0.01]}, "conductivity_mass_in_electron_masses": {"300 K": [2.2, 2.2, 2.3, 2.7], "600 K": [3.1, 3.1, 3.1, 3.4], "900 K": [4.0, 4.0, 4.0, 4.4]}, "seebeck_mass_in_electron_masses": {"300 K": [4.5, 4.6, 4.8, 5.4], "600 K": [4.3, 4.3, 4.3, 4.0], "900 K": [3.5, 3.5, 3.5, 3.2]}, "highest_power_factor_over_relaxation_time_1e10_W_per_m_K2_s": {"300 K": 20, "600 K": 26, "900 K": 26}, "doping_at_that_power_factor_per_cm3": {"300 K": 8e+20, "600 K": 9e+20, "900 K": 1e+21}, "seebeck_coefficient_at_that_power_factor_microvolt_per_K": {"300 K": 154, "600 K": 189, "900 K": 200}, "gap_of_these_bands_eV": 2.73}, "ground_state": {"method": "r²SCAN+rVV10", "program": "dft", "energy_above_hull_meV_per_atom": 0, "magnetic_order": "none"}, "notes_on_the_results": {"notes": ["The bands are r²SCAN's, corrected by a fit to HSE06's own levels at 49 k-points. Near the edges the fit misses a point that is left out of it by about 4 meV, on average.", "The bands have a gap of 2.73 eV, against a gap of 1.71 eV in r²SCAN with spin–orbit coupling.", "Within 0.3 eV of their top, the valence bands have maxima at the zone-boundary point k = (0, 1, 0) (one valley), at the zone-boundary point k = (0.5, 0.5, 0) (2 valleys, 0.05 eV lower), at a point near k = (0.31, 0, 0.2) (2 valleys, 0.29 eV lower) and at a point near k = (0.65, 0.01, −0.28) (2 valleys, 0.29 eV lower). Here k is in the reciprocal axes of the conventional cell. Valleys with a barrier of under 15 meV between them count as one.", "The highest power factor is sought among the dopings of 10¹⁷ to 10²¹ per cm³ that give the coefficient the carriers' own sign, and leave the Fermi level within 0.5 eV of the gap. At 900 K it is still rising at one of those limits."]}, "run_times": {"this_property": ["r²SCAN single point, 2 runs (8 atoms): 8 s (45 k-points) and 12 s (192 k-points) on 4 vCPUs (AMD EPYC).", "r²SCAN single point with band energies, 3 runs (8 atoms, 45 k-points): from 7 s (bands at 33 k-points) to 14 s (bands at 119 k-points) on 4 vCPUs (AMD EPYC), summing to 28 s.", "r²SCAN+SOC single point with band energies, 7 runs (8 atoms, 45 k-points): from 7 s (bands at 10 k-points) to 22 s (bands at 106 k-points) on 16 vCPUs (AMD EPYC), summing to 87 s.", "Gaussian-process model of a hybrid's correction to the bands, 3 runs: 1 to 2 s each on 4 vCPUs (Intel Xeon), summing to 4 s.", "HSE06+SOC single point with band energies, 2 runs (8 atoms, 3×3×3 k-mesh, light settings): 65 s (bands at 22 k-points) and 65 s (bands at 17 k-points) on 16 vCPUs (AMD EPYC).", "BoltzTraP2, band interpolation and Boltzmann transport (8 atoms, 9 bands, 307 irreducible k-points): 6 s on 4 vCPUs (Intel Xeon).", "BoltzTraP2, band interpolation and search for valleys (8 atoms, 9 bands, 307 irreducible k-points): 3 s on 4 vCPUs (Intel Xeon).", "Together these used 62 vCPU-minutes."]}}